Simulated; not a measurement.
{"formula": "HfAlB4", "space_group": "P6/mmm", "property": "relaxed structure and formation energy", "method": {"name": "r²SCAN", "program": "dft", "known_error": "On alloys and other crystals with few anions or none in our tests, it missed measured formation enthalpies by 0.05 eV per atom and volumes by 1.5% on average. Its competing phases and elements may have used any of our builds. Put on one zero, their energies agreed within 0.13 meV per atom in nine of ten, but about one magnetic run in fifty ended in another state."}, "notes": ["A learned potential took the relaxation's first steps, and DFT finished it. No distortion of lower symmetry was looked for, except any that an order of spins or orbitals brings, so the crystal may be unstable against one.", "The values with spin–orbit coupling rest on a further run, with no atom moved. All the others leave it out.", "The hull is built from a list of measured and predicted phases of these elements, in the same method. Most of those were relaxed by a learned potential and then loosely by DFT, which in a few left the potential's cell as it was.", "In our tests the cohesive energies of 22 transition metals missed by 0.4 eV per atom on average, and a compound carries its elements' errors in proportion.", "The states at the Fermi level are averaged over about 0.1 eV.", "The formation energy is relative to hcp Hf, fcc Al and α-rhombohedral B.", "Our list of phases has no other structure of this formula, so none was compared."], "values": {"formation_energy_eV_per_atom": -0.476, "energy_above_hull_meV_per_atom": 91, "cohesive_energy_eV_per_atom": 6.26, "band_gap_eV": 0.0, "states_at_fermi_level_per_eV_per_atom": 0.21, "unenhanced_sommerfeld_coefficient_mJ_per_K2_per_mol_of_atoms": 0.5, "density_g_per_cm3": 7.48, "volume_Å3_per_atom": 9.2, "magnetic_order": "none", "formation_energy_with_spin_orbit_eV_per_atom": -0.475, "band_gap_with_spin_orbit_eV": 0.0, "states_at_fermi_level_with_spin_orbit_per_eV_per_atom": 0.21, "dimensions_of_bonding": 3, "is_polar": false, "nearest_neighbours_Å": {"B–B": 1.76, "Al–B": 2.39, "Hf–B": 2.54}, "neighbours": {"Hf": "12 B at 2.54 Å and 6 Hf at 3.04 Å", "Al": "12 B at 2.39 Å", "B": "3 B at 1.76 Å, 3 Al at 2.39 Å and 3 Hf at 2.54 Å"}, "shortest_distances_of_other_pairs_Å": {"Al–Al": 3.04, "Hf–Al": 3.45}, "lowest_mixture_of_other_formulas": [{"formula": "HfB2", "space_group": "P6/mmm", "share_of_atoms": 0.5, "formation_energy_eV_per_atom": -1.07, "structure_is_from": "the Materials Project"}, {"formula": "Al23B50", "space_group": "P-1", "share_of_atoms": 0.487, "formation_energy_eV_per_atom": -0.065, "structure_is_from": "the Materials Project"}, {"formula": "Al", "share_of_atoms": 0.013}], "energy_above_that_mixture_meV_per_atom": 91}, "structure": {"cell": {"a": 3.042, "c": 6.893}, "sites": [["Hf", "1a", 0, 0, 0], ["Al", "1b", 0, 0, 0.5], ["B", "4h", "1/3", "2/3", 0.2654]], "relaxed_in": "r²SCAN", "before_relaxation": {"source": "a calculated one from the Open Quantum Materials Database", "space_group": "P6/mmm", "cell": {"a": 3.05, "c": 6.911}, "sites": [["Hf", "1a", 0, 0, 0], ["Al", "1b", 0, 0, 0.5], ["B", "4h", "1/3", "2/3", 0.2648]]}}, "notes_on_the_results": {"notes": ["No moments survive from a start with parallel spins."]}, "run_times": {"relaxation_and_ground_state": ["The learned potential PET-MAD, first guess at the structure, which DFT may not use (6 atoms): 11 s on 4 vCPUs (AMD EPYC).", "r²SCAN single point, 4 runs (6 atoms): from 8 s (720 k-points, light settings) to 12 s (720 k-points, spin-polarised, light settings) on 4 vCPUs (Intel Xeon), summing to 39 s.", "r²SCAN relaxation, 2 runs (6 atoms): 15 s (864 k-points, 7 steps) and 15 s (1,792 k-points, 4 steps) on 4 vCPUs (Intel Xeon).", "r²SCAN single point with band energies (6 atoms, 1,014 k-points, bands at 320 k-points): 13 s on 4 vCPUs (Intel Xeon).", "r²SCAN single point with density of states (6 atoms, 500 k-points, 4,000-point k-mesh for the density of states): 12 s on 4 vCPUs (Intel Xeon).", "r²SCAN+SOC single point with density of states (6 atoms, 500 k-points, 4,000-point k-mesh for the density of states): 8 s on 16 vCPUs (Intel Xeon).", "Together these used 9.1 vCPU-minutes."]}}